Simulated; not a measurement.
{"formula": "Hf2PTe", "space_group": "P6_3/mmc", "property": "electric field gradients and quadrupole couplings", "method": {"name": "r²SCAN", "program": "dft", "known_error": "In our tests on 74 crystals, 83 quadrupole couplings of various elements lay typically 10% from the measured ones, and within 25% four times in five, though small ones can be far off."}, "notes": ["The gradients are for atoms at rest. Vzz is the tensor's principal value of largest size. A coupling is the size of eQVzz/h, for the isotope's tabulated quadrupole moment Q (Stone, IAEA, INDC(NDS)-0833, 2021).", "Spin–orbit coupling is left out, which can move the gradients at and beside Hf and Te. In our tests it moved some heavy elements' by next to nothing, and Bi's in Bi₂Se₃ by over half."], "caution": "Some of these results are doubtful; see the notes after them.", "structure": {"cell": {"a": 3.871, "c": 12.869}, "sites": [["Hf", "4f", "1/3", "2/3", 0.5946], ["P", "2a", 0, 0, 0], ["Te", "2c", "1/3", "2/3", 0.25]], "relaxed_in": "r²SCAN", "starting_structure": "a guess, made by putting other elements into another crystal's structure, and relaxing or resizing it with learned potentials"}, "values": {"sites": {"Hf": {"Vzz_1e21_V_per_m2": 1.79, "asymmetry": 0.0, "Vzz_axis": "along c", "isotope": "177Hf", "quadrupole_coupling_size_MHz": 146, "highest_NQR_line_MHz": 31.3}, "P": {"Vzz_1e21_V_per_m2": 0.33, "asymmetry": 0.0}, "Te": {"Vzz_1e21_V_per_m2": 6.48, "asymmetry": 0.0}}}, "ground_state": {"method": "r²SCAN", "program": "dft", "energy_above_hull_meV_per_atom": 18, "magnetic_order": "none"}, "notes_on_the_results": {"notes": ["At P and Te, a coarser mesh of k-points may change the gradient by up to a quarter, or by 0.04 × 10²¹ V/m² where it is small."]}, "run_times": {"this_property": ["r²SCAN single point with electric field gradients (8 atoms, 3,087 k-points): 15 s on 16 vCPUs (AMD EPYC).", "r²SCAN single point with electric field gradients (8 atoms, 1,445 k-points): 24 s on 4 vCPUs (AMD EPYC).", "Together these used 5.6 vCPU-minutes."]}}